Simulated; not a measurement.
{"formula": "MnPd6In", "space_group": "P4/mmm", "property": "magnetic ground state among collinear orders", "method": {"name": "r²SCAN", "program": "dft", "known_error": "On metals of V to Ni other than oxides and halides in our tests, it told rightly whether a magnet has a net moment or is an antiferromagnet in 82 of 96, made strong magnets' net moments 14% too large on average, and gave moments to 13 of 22 that have no magnetic order. Its competing phases and elements may have used any of our builds. Put on one zero, their energies agreed within 0.13 meV per atom in nine of ten, but about one magnetic run in fifty ended in another state."}, "notes": ["The moments are spins alone, and a site's is that within a sphere whose radius is about 0.4 of its atom's shortest bond.", "A label such as Pd1 counts that element's sites, in the structure's order.", "Moments that are too large can reverse the polarisation's sign, as they do in iron.", "In our tests r²SCAN made most magnetic metals' net moments too large, a few by over half. A weak moment can be several times too large, and even a large one may not be real."], "caution": "Some of these results are doubtful; see the notes after them.", "values": {"magnetic_order": "ferromagnetic", "kind_of_order_is_decided_in_this_method": true, "net_moment_μB_per_formula_unit": 4.63, "magnetisation_T": 0.44, "site_moments_μB": {"Mn": 4.14, "Pd1": 0.15, "Pd2": 0.04, "Pd3": 0.09}, "spin_polarisation_at_fermi_level_percent": -17, "list_of_orders": [{"order": "parallel spins", "energy_meV_per_magnetic_atom": 0}, {"order": "spins opposed in none of the Mn–Mn pairs at 3.95 Å and half at 7.89 Å", "energy_meV_per_magnetic_atom": 14.0}, {"order": "spins opposed in none of the Mn–Mn pairs at 3.95 Å and all at 7.89 Å", "energy_meV_per_magnetic_atom": 18.3}, {"order": "spins opposed in half of the Mn–Mn pairs at 3.95 Å and none at 7.89 Å", "energy_meV_per_magnetic_atom": 46}, {"order": "spins opposed in all of the Mn–Mn pairs at 3.95 Å and none at 7.89 Å", "energy_meV_per_magnetic_atom": 87}]}, "structure": {"cell": {"a": 3.95, "c": 7.89}, "sites": [["Mn", "1a", 0, 0, 0], ["Pd", "1c", 0.5, 0.5, 0], ["Pd", "1d", 0.5, 0.5, 0.5], ["Pd", "4i", 0, 0.5, 0.2429], ["In", "1b", 0, 0, 0.5]], "relaxed_in": "r²SCAN", "starting_structure": "a calculated one, made by putting other elements into a structure from the Materials Project or the Crystallography Open Database and relaxing it with the learned potential PET-OMat"}, "ground_state": {"method": "r²SCAN", "program": "dft", "energy_above_hull_meV_per_atom": 20}, "notes_on_the_results": {"notes": ["By their coarse meshes of k-points, the list's energies can be several meV off.", "The polarisation is averaged over about 0.1 eV, and is negative since it favours the minority spin.", "Another structure of this formula, one from OQMD in space group I4mm, lies 8 meV per atom below the crystal.", "This is the lowest state found from seven collinear starts. The list's distances and energies, per Mn, are from rougher runs with fewer k-points, on the structure relaxed from parallel spins. With the two compared states relaxed and with the full k-points, the best other state of short period (spins opposed in none of the pairs at 3.95 Å and all at 7.89 Å) lies 8.1 meV per Mn higher. An order that turns over less often, as with two layers up and two down, or unevenly, as with one spin in four, lies closer to parallel spins, at +5.2 meV per Mn with the full k-points, but isn't counted as the best other state. The list leaves out further states, from +68 up."]}}